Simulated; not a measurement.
{"property": "capture of carriers at a defect's level", "host": "wurtzite AlN", "formula": "AlN", "space_group": "P6_3mc", "defect": "Hf on a site of Al next to Zr on a site of Al", "symbol": "Hf_Al–Zr_Al", "level": "(0/-1)", "series": ["Capture at the levels of Hf_Al–Zr_Al in wurtzite AlN", "Capture at the (0/-1) level of Hf_Al in wurtzite AlN, alone and with a neighbouring defect", "Capture at the (0/-1) level of Zr_Al in wurtzite AlN, alone and with a neighbouring defect"], "method": "Every value is calculated by DFT, and not measured, in our plane-wave PAW DFT code. Each is under its method's name: the screened hybrid HSE06; DD-r²SCAN, which is r²SCAN with a share of 1/ε∞ = 0.236 of unscreened exact exchange; the middle-range hybrid HISS; or plain r²SCAN, whose gap is too narrow. The cell has 160 sites, on r²SCAN's lattice, with one mean-value k-point and smooth cutoffs centred on 480 eV (HSE06 and HISS) and 510 eV (DD-r²SCAN and r²SCAN). Each charge's start came from a search of many sites, shapes and spins in r²SCAN and HSE06, on an earlier build. HSE06 relaxed those starts. To find two states that a downhill path joins, one charge's structure is then given the other charge and relaxed. Each method relaxed both states at those spins, and followed each along the line through the minima, with closed shells kept unpolarised. Lower electronic states were searched for at both minima's structures, and not at the other points. The points take a looser SCF tolerance than the default, which moved a test's energy by under 0.2 meV. Where the carrier leaves its orbital on the defect, the difference of the two curves is extended as a straight line. Levels have Kumagai and Oba's correction (Phys. Rev. B 89, 195205), and count from that method's own band edges. The ions beyond the cell are added, as a second vibration that a point charge displaces, to the relaxation energies, Huang–Rhys factors, light, barriers and cross-sections. Cross-sections follow Alkauskas, Yan and Van de Walle (Phys. Rev. B 90, 075202), on each method's anharmonic curves. All take HSE06's electron–phonon coupling with the bands within 26 meV of the edge, uncorrected for the cell's charge, and a point charge's Sommerfeld factor at HSE06's harmonic mean mass. That analysis is by our own code. There is no spin–orbit coupling, dispersion term, vibrational entropy or narrowing of the gap by vibrations.", "lab_check": {"result": "This kind missed most of the marks that were set before it was compared with measurements. Only its levels passed. The figures are HSE06's, mostly for Si, Ge and GaN, and no gate oxide or silicon nitride was checked.", "levels": "Passed in HSE06 and DD-r²SCAN, and missed in the other two. 55 of 57 were found, and missed by 0.13 eV on average (10% of the gap), and by up to 0.67. DD-r²SCAN's missed by 0.13, HISS's by 0.18 and r²SCAN's by 0.28. Differences within a host missed by 0.14 eV, which is 90% of their mean size, though those over 0.2 eV had the right sign in 93% of pairs. The only three in oxides (Ga₂O₃ and ZnO) were all about 0.4 eV too shallow (34 to 71% of their depth). HSE06's gaps of GaN and AlN are 8% too narrow, and the other hybrids' 5 to 16% too wide. Oxides' gaps may be further off.", "relaxation_energies": "Missed. 20 were too large by 0.17 eV on average (53% of the measured mean), as an offset and not a factor, and the other hybrids' were larger still. In GaN about 0.07 eV of that comes from how the measured ones are defined. Changes within a host were good to 28%, and those over 0.1 eV had the right sign in 96% of pairs. Ten phonon energies were 37% too low, largely as they leave out the ions beyond the cell.", "light": "Missed. All 16 energies were too low, by 0.45 eV on average (17%; DD-r²SCAN's missed by 12% and HISS's by 11%) and by up to 1.3 in ZnO, though changes over 0.2 eV within a host all had the right sign. Ten widths in GaN were within 11% on average, but their order was unreliable.", "cross_sections": "Missed badly. 30 of 44 got a value. The 16 that release under three times their relaxation energy were off by a median factor of 10, and by up to 10⁵. The other 14 were off by a median factor of about 6,000, and by up to 10¹⁰ or more, nearly all too low, as were all 7 at attractive centres.", "barriers": "Missed. The cross-sections' own had a value for only 11, which missed by 0.02 eV on average, or as much as their size. Of the 16 classical barriers on the curves, 8 were under 0.1 eV, and the rest were 0.12 to 2.3 eV. So a high barrier or a small cross-section here doesn't show that the real capture is slow."}, "known_error": "A random sample, of 69 levels of 25 defects, was repeated in HSE06 in a cell about twice as large, at one k-point. In gaps over 2 eV the levels moved by 0.3% of the gap on average, the relaxation energies by 1.5% of their mean and the barriers by 5% of theirs. In narrower gaps those were 1.3%, 7% and 27%, the last mostly in a few cases. Cross-sections typically moved under twofold, but at worst by over 10⁵ (in Ge). By the later, fuller set of those repeats, about one in nine distances between the minima, and one in seven Huang–Rhys factors, moved by 10% or more. Searching 26 crossings in all coordinates changed their barriers by about 20% of their mean, and lowered 5 by over 0.1 eV. In a small cell, VASP's HSE06 repeated 172 sums of the two relaxation energies to 0.3% of their mean in the wider gaps, and to 0.5% in the narrower. In one more it ended in another electronic state, and was 55% higher. A barrier that rests on an extended curve is rough. Searching 61 defects again, with three times the random moves, found a lower state at 7 of their 183 stable charges (4%).", "definitions": "Q is the mass-weighted distance along the straight line from the higher charge's minimum (x = 0) to the lower's (x = 1). A charge's relaxation energy is its energy at the other's structure above its own minimum. Its phonon energy is from the cell's curvature along Q about that minimum, and its Huang–Rhys factor counts the phonons in its relaxation. A barrier on the curves is the least classical energy at which the two states meet, with the carrier at its band's edge. Tunnelling or a crossing off the line can make a real activation energy far lower, and a repulsive centre's field adds to it. Marcus's is (released − λ)²/4λ, for the mean relaxation energy λ, where the two are within twofold. A capture is inverted if it releases more than the final charge's relaxation energy. Light's energies are vertical ones, between the level and that band's edge. They're given where they lie in the gap and both charges keep the carrier on the defect, and don't show that it glows. A width is at half height, for a Gaussian. It takes one vibration along the line for all those in the cell, and so is narrower than they would give wherever soft and stiff ones both take part. A cross-section is for direct capture by many phonons alone, into one final structure, and is the coefficient over √(3kT/m), with the density-of-states mass. It leaves out capture through excited or hydrogen-like states, other vibrations, Auger capture and light, so a real one can be far larger. The carrier is taken to be in its band, though many oxides trap holes by themselves. A host's atom between the sites, with an empty site beside it, has sometimes just swung aside by about 1 Å, with its bonds whole. A small v is a vacancy.", "band_gap_eV": {"HSE06": 5.59, "DD-r²SCAN": 6.65, "HISS": 6.62, "r²SCAN": 4.91}, "level_above_valence_band_eV": {"HSE06": 4.92, "DD-r²SCAN": 5.52, "HISS": 5.51, "r²SCAN": 4.37}, "distance_between_the_minima_u½Å": {"HSE06": 1.34, "DD-r²SCAN": 1.3, "HISS": 1.26, "r²SCAN": 1.35}, "longest_move_of_an_atom_Å": {"HSE06": 0.12, "DD-r²SCAN": 0.12, "HISS": 0.11, "r²SCAN": 0.12}, "part_of_each_relaxation_energy_from_ions_beyond_the_cell_eV": 0.2, "states": [{"charge": 0, "net_spin_μB": 2, "structure_in_HSE06": "One Hf lies on a 4-fold site of Al, with 5 N at 2.06 to 2.88 Å. One Zr lies 0.34 Å from a 4-fold site of Al, with 5 N at 2.09 to 2.78 Å. Those two atoms are 2.84 Å apart.", "relaxation_energy_eV": {"HSE06": 0.51, "DD-r²SCAN": 0.53, "HISS": 0.54, "r²SCAN": 0.51}, "phonon_energy_meV": {"HSE06": 38, "DD-r²SCAN": 41, "HISS": 43, "r²SCAN": 37}, "Huang_Rhys_factor": {"HSE06": 9.9, "DD-r²SCAN": 9.9, "HISS": 9.8, "r²SCAN": 9.9}}, {"charge": -1, "net_spin_μB": 1, "structure_in_HSE06": "One Hf lies on a 4-fold site of Al, with 5 N at 2.08 to 2.86 Å. One Zr lies 0.46 Å from a 4-fold site of Al, with 5 N at 2.11 to 2.67 Å. Those two atoms are 2.78 Å apart.", "relaxation_energy_eV": {"HSE06": 0.51, "DD-r²SCAN": 0.54, "HISS": 0.55, "r²SCAN": 0.51}, "phonon_energy_meV": {"HSE06": 39, "DD-r²SCAN": 41, "HISS": 43, "r²SCAN": 38}, "Huang_Rhys_factor": {"HSE06": 9.9, "DD-r²SCAN": 10.0, "HISS": 9.9, "r²SCAN": 9.9}}], "electron_capture": {"reaction": "Hf_Al–Zr_Al(0) + e⁻ → Hf_Al–Zr_Al(-1)", "centre": "neutral", "energy_released_eV": {"HSE06": 0.68, "DD-r²SCAN": 1.13, "HISS": 1.11, "r²SCAN": 0.54}, "barrier_on_the_curves_eV": {"HSE06": 0.01, "r²SCAN": 0.0}, "Marcus's_barrier_eV": {"HSE06": 0.01, "DD-r²SCAN": 0.16, "HISS": 0.14, "r²SCAN": 0.0}, "emitted_light_eV": {"HSE06": 0.16, "DD-r²SCAN": 0.59, "HISS": 0.56}, "its_width_at_0_K_eV": {"DD-r²SCAN": 0.45}, "absorbed_light_that_frees_the_carrier_eV": {"HSE06": 1.19, "DD-r²SCAN": 1.66, "HISS": 1.65, "r²SCAN": 1.04}, "direct_multiphonon_cross_section_at_300_K_cm²": {"HSE06": 2.1e-15, "DD-r²SCAN": 1.4e-16, "HISS": 1.7e-16, "r²SCAN": 2.7e-15}, "its_range_among_the_hybrids_in_decades": 1.2, "in_HSE06": {"coupling_eV_per_u½Å": 0.031, "coupling_taken_at": "Hf_Al–Zr_Al(-1)", "Sommerfeld_factor_at_300_K": 1.0, "coefficient_at_300_K_cm³_per_s": 4.4e-08, "cross_section_cm²": {"150 K": 2.8e-15, "450 K": 1.7e-15}, "its_activation_energy_near_300_K_eV": -0.01}}, "hole_capture": {"reaction": "Hf_Al–Zr_Al(-1) + h⁺ → Hf_Al–Zr_Al(0)", "centre": "attractive", "energy_released_eV": {"HSE06": 4.92, "DD-r²SCAN": 5.52, "HISS": 5.51, "r²SCAN": 4.37}, "barrier_on_the_curves_eV": {"HSE06": "over 2.5", "DD-r²SCAN": "over 2.5", "HISS": "over 2.5", "r²SCAN": "over 2.5"}, "Marcus's_barrier_eV": {"HSE06": "over 2.5", "DD-r²SCAN": "over 2.5", "HISS": "over 2.5", "r²SCAN": "over 2.5"}, "emitted_light_eV": {"HSE06": 4.4, "DD-r²SCAN": 4.99, "HISS": 4.97, "r²SCAN": 3.86}, "its_width_at_0_K_eV": {"HSE06": 0.44, "DD-r²SCAN": 0.45, "HISS": 0.45, "r²SCAN": 0.43}, "absorbed_light_that_frees_the_carrier_eV": {"HSE06": 5.43, "DD-r²SCAN": 6.06, "HISS": 6.06, "r²SCAN": 4.87}, "doubts_on_the_cross_section": "In HSE06 the capture releases over three times its relaxation energy, where one vibration gives far too little, and other routes usually take over. An attractive centre often captures much faster through its hydrogen-like states.", "direct_multiphonon_cross_section_at_300_K_cm²": {"HSE06": "under 1e-24", "DD-r²SCAN": "under 1e-24", "HISS": "under 1e-24", "r²SCAN": "under 1e-24"}, "in_HSE06": {"coupling_eV_per_u½Å": 0.0041, "coupling_taken_at": "Hf_Al–Zr_Al(0)", "Sommerfeld_factor_at_300_K": 16.0}}, "agreement_between_methods": {"the_level_lies": {"in the gap's upper half": "HSE06, DD-r²SCAN, HISS and r²SCAN"}, "the_lower_barrier_on_the_curves_is": {"the electron's": "HSE06, DD-r²SCAN, HISS and r²SCAN"}, "the_electron's_capture_is": {"inverted": "HSE06, DD-r²SCAN, HISS and r²SCAN"}, "the_hole's_capture_is": {"inverted": "HSE06, DD-r²SCAN, HISS and r²SCAN"}, "range_of_λ_among_the_hybrids_as_percent_of_its_mean": 6}, "atoms_in_HSE06": {"orbital_that_takes_the_carrier": "By Löwdin's projections at x = 0.5 and one k-point, which can make like atoms differ, it has 46% on Zr1 (mostly d) and 32% on Hf1 (mostly d), and 2% on the half of the atoms that is furthest from the defect.", "bonds_and_near_distances_that_change_most_Å_from_0_to_-1": ["N7–Zr1 2.251 → 2.379", "N6–Zr1 2.783 → 2.666", "N6–Hf1 2.104 → 2.141", "N5–Zr1 2.113 → 2.149", "N5–Hf1 2.101 → 2.127", "N5–Al1 1.823 → 1.799"], "columns": "atom | place at x = 0, in Å from the defect's middle | move to x = 1, in Å | moments at x = 0 and 1, in μB | Bader charges likewise", "nearest_atoms": ["Hf1 | 0.75 0.44 -1.12 | 0.01 0.00 -0.02 | 0.49 0.20 | 2.05 1.84", "Zr1 | -0.75 -0.44 1.12 | -0.02 -0.01 -0.12 | 0.74 0.31 | 1.84 1.60", "N1 | 2.46 -0.56 -1.67 | 0.02 -0.03 0.00 | 0.02 0.01 | -2.32 -2.35", "N2 | 0.75 2.42 -1.67 | -0.01 0.03 0.00 | 0.02 0.01 | -2.32 -2.35", "N3 | -2.57 0.55 0.80 | -0.03 0.04 0.00 | 0.04 0.03 | -2.34 -2.38", "N4 | -0.81 -2.51 0.80 | 0.02 -0.04 0.00 | 0.04 0.03 | -2.35 -2.38", "N5 | 1.07 0.62 0.95 | 0.02 0.01 0.01 | 0.08 0.03 | -2.19 -2.22", "N6 | -1.01 -0.58 -1.65 | -0.03 -0.02 0.00 | 0.06 0.04 | -2.37 -2.41", "N7 | -0.78 -0.45 3.37 | -0.01 0.00 0.01 | 0.03 0.00 | -2.36 -2.40", "Al1 | 0.82 2.34 1.50 | 0.00 -0.02 0.00 | 0.03 0.01 | 2.48 2.48"]}, "curves_in_HSE06": {"columns": "x | Q in u½Å | the cell's energy in eV above its own minimum, of Hf_Al–Zr_Al(0) | of Hf_Al–Zr_Al(-1). Brackets mark a point that the curve leaves out, as one charge's electrons are changing their state there or before it, and a dash one that wasn't obtained.", "points": ["-2.78 | -3.74 | 2.613 | –", "-2.07 | -2.78 | 1.411 | (2.827)", "-1.37 | -1.84 | 0.607 | 1.732", "-0.67 | -0.90 | 0.142 | 0.866", "0.00 | 0.00 | 0.000 | 0.314", "0.25 | 0.34 | 0.020 | 0.178", "0.50 | 0.67 | 0.078 | 0.079", "0.75 | 1.01 | 0.176 | 0.020", "1.00 | 1.34 | 0.313 | 0.000", "1.66 | 2.23 | 0.865 | 0.143", "2.35 | 3.16 | 1.739 | 0.606", "3.04 | 4.09 | 2.929 | 1.407", "3.76 | 5.05 | 4.499 | 2.608"]}, "host_crystal": {"primitive_cell_Å": ["3.1071 0.0000 0.0000", "-1.5536 2.6908 0.0000", "0.0000 0.0000 4.9789"], "supercell_matrix": [[-4, 0, 0], [1, -2, 2], [2, 5, 0]], "nearest_image_Å": 12.4, "means_over_directions_in_r²SCAN": {"optical_permittivity": 4.24, "static_permittivity": 8.23, "mean_longitudinal_optical_phonon_meV": 113}, "masses_of_one_band_and_valley_in_HSE06": {"electron": {"density_of_states": 0.3, "harmonic_mean": 0.3}, "hole": {"density_of_states": 1.6, "harmonic_mean": 0.64}}}, "run_times": ["HSE06 relaxation and search for lower electronic states in our DFT code, 3 runs (160 atoms): 29 to 50 s each on one H100.", "HSE06 in our DFT code: both charges' relaxations, the points of both curves, and the searches for lower electronic states (160 atoms): 169 s on one H100.", "HSE06 relaxation of the perfect supercell, and band edges in the primitive cell, in our DFT code (160 atoms): 16 s on one H200.", "HSE06 electron–phonon couplings with the band edges in our DFT code (160 atoms): 117 s on one H100.", "DD-r²SCAN in our DFT code: both charges' relaxations, the points of both curves, and the searches for lower electronic states (160 atoms): 267 s on one H100.", "DD-r²SCAN relaxation of the perfect supercell, and band edges in the primitive cell, in our DFT code (160 atoms): 17 s on one H200.", "HISS in our DFT code: both charges' relaxations, the points of both curves, and the searches for lower electronic states (160 atoms): 268 s on one H100.", "HISS relaxation of the perfect supercell, and band edges in the primitive cell, in our DFT code (160 atoms): 34 s on one H200.", "r²SCAN in our DFT code: both charges' relaxations, the points of both curves, and the searches for lower electronic states (160 atoms): 688 s on 32 vCPUs (AMD EPYC 9755).", "r²SCAN relaxation of the perfect supercell, and band edges in the primitive cell, in our DFT code (160 atoms): 12 s on one H200."]}